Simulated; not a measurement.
{"formula": "RuSi", "space_group": "Pm-3m", "property": "lattice thermal conductivity", "of": {"temperature_K": 300}, "method": {"name": "the phonons' Boltzmann equation with three-phonon, four-phonon and isotope scattering but none by electrons, and wave-like tunnelling between branches, on forces from r²SCAN", "program": "The DFT code, phono3py 4.13 and FourPhonon 1.3, with our own scripts for the force constants", "known_error": "In our test on six metals, against the lattice's part in published calculations that have the electrons' scattering, three came within 15% and three were about 2 to 4 times too high, and four carbides and nitrides that we checked for their high values were 4 to 9 times too high."}, "notes": ["The conductivity is a mean over directions, for the perfect lattice as it is at 0 K, whether or not that survives to this temperature.", "The force constants were fitted to the forces in 72 randomly displaced supercells, without the long-range forces of Born charges, which need a gap.", "In r²SCAN the crystal has no gap, or one of under 0.1 eV. Heat that electrons carry, which is most of a good metal's, is left out, and so is their scattering of phonons. In our test, InAs, InSb and black phosphorus, whose calculated gaps are under 0.1 eV, came within 13% of their measured conductivities. Cu, TiC and θ-TaN came within 15% of the lattice's part in published calculations that have that scattering, but W was 4 times as high. Al was about 2 to 3.5 times as high as published even without it. TiN, HfN, TaC and NbC, which were checked for their high values, were 4 to 9 times as high as published lattice parts.", "The strongest bonds set the cubic forces' share, which says little of a loosely held atom.", "The carriers' medians are weighted by the heat that each mode carries, and that of the free path needn't be the product of the other two. These medians follow whichever modes still carry the heat, so more scattering can raise them.", "Branches are counted from the lowest at each wavevector.", "The phonons' mesh has 9,261 wavevectors, and a listed mode's share of the heat is that of all its equivalent wavevectors together. The modes nearest Γ also stand for the longer waves that the mesh misses, so their shares, and those of the lowest frequencies, depend on the mesh.", "Tunnelling between branches is in the conductivity, and is left out of the shares of the heat and of the medians.", "The grains' walls are taken to scatter every phonon.", "The heat capacity and the diffusivity too are the vibrations' alone.", "The supercells' electrons are smeared by 0.2 eV, which weakens any anomaly that comes from the Fermi surface.", "Wavevectors q are in the reciprocal axes of the conventional cell.", "The remaining notes are on the crystal's structure and ground state.", "A real form can lie above another if it is made at high pressure or temperature. DFT can also misrank two forms, as r²SCAN puts rutile above anatase, and hcp Co above bcc."], "structure": {"cell": {"a": 2.913}, "sites": [["Ru", "1a", 0, 0, 0], ["Si", "1b", 0.5, 0.5, 0.5]], "relaxed_in": "r²SCAN", "starting_structure": "a calculated one from the Materials Project"}, "values": {"conductivity_W_per_m_K": 20, "isotopically_pure_conductivity_W_per_m_K": 21, "conductivity_in_100_nm_grains_W_per_m_K": 15, "frequency_below_which_heat_is_carried_in_100_nm_grains_cm-1": {"50%": 169, "90%": 253}, "percent_of_heat_by_the_lowest_three_branches_in_100_nm_grains": 90, "lattice_thermal_diffusivity_mm2_per_s": 6.6, "isochoric_heat_capacity_MJ_per_m3_K": 2.95, "heat_carriers": {"median_free_path_nm": 16, "median_speed_km_per_s": 3.7, "median_lifetime_ps": 4.9, "percent_of_heat_capacity_that_carries_half_the_heat": 7.2}, "frequency_below_which_heat_is_carried_cm-1": {"50%": 160, "90%": 241}, "percent_of_heat_by_frequency_cm-1": {"0 to 50": 9, "50 to 100": 14, "100 to 150": 21, "150 to 200": 28, "200 to 250": 20, "250 to 300": 4, "over 300": 4}, "percent_of_heat_by_branch": {"1": 23, "2": 35, "3": 33, "4": 3, "5": 1, "6": 4}, "modes_that_carry_the_most_heat": [{"branch": 3, "at": "q = (1/21, 0, 0)", "equivalent_wavevectors": 6, "frequency_cm-1": 43, "speed_km_per_s": 7.8, "lifetime_ps": 65, "percent_of_heat": 4.0}, {"branch": 2, "at": "q = (1/21, 1/21, 0)", "equivalent_wavevectors": 12, "frequency_cm-1": 37, "speed_km_per_s": 4.7, "lifetime_ps": 45, "percent_of_heat": 1.8}, {"branch": 3, "at": "q = (1/21, 1/21, 0)", "equivalent_wavevectors": 12, "frequency_cm-1": 54, "speed_km_per_s": 6.7, "lifetime_ps": 21, "percent_of_heat": 1.7}, {"branch": 3, "at": "q = (2/21, 1/21, 0)", "equivalent_wavevectors": 24, "frequency_cm-1": 88, "speed_km_per_s": 6.8, "lifetime_ps": 10, "percent_of_heat": 1.3}, {"branch": 3, "at": "q = (2/21, 1/21, 1/21)", "equivalent_wavevectors": 24, "frequency_cm-1": 91, "speed_km_per_s": 6.5, "lifetime_ps": 8.8, "percent_of_heat": 1.0}, {"branch": 3, "at": "q = (1/7, 1/21, 0)", "equivalent_wavevectors": 24, "frequency_cm-1": 124, "speed_km_per_s": 6.4, "lifetime_ps": 9.7, "percent_of_heat": 1.0}, {"branch": 2, "at": "q = (2/21, 1/21, 0)", "equivalent_wavevectors": 24, "frequency_cm-1": 51, "speed_km_per_s": 5.0, "lifetime_ps": 14, "percent_of_heat": 1.0}, {"branch": 3, "at": "q = (1/7, 2/21, 1/21)", "equivalent_wavevectors": 48, "frequency_cm-1": 132, "speed_km_per_s": 5.7, "lifetime_ps": 4.9, "percent_of_heat": 0.8}], "heat_capacity_weighted_anharmonic_linewidth_percent_of_frequency": 1.3, "cubic_forces_at_classical_thermal_displacements_percent_of_harmonic": 15, "four_phonon_percent_of_heat_carrying_phonons_scattering": 5, "tunnelling_percent_of_conductivity": 1}, "ground_state": {"method": "r²SCAN", "program": "dft", "energy_above_hull_meV_per_atom": 10, "magnetic_order": "none"}, "notes_on_the_results": {"notes": ["The conductivity would be 6% higher without four-phonon scattering, and 2% lower in the relaxation-time approximation.", "Our own correction for the longest sound waves, which phono3py's mesh samples poorly, gives 4% of the conductivity.", "By the fitted force constants, the lowest optical mode at Γ is 237 cm⁻¹, with 78% of its kinetic energy on Si and 22% on Ru; and the lowest mode of the waves that double the cell, at X, is 119 cm⁻¹, moving the atoms mostly across the wavevector, with 100% of its kinetic energy on Ru.", "A separate calculation of its harmonic spectrum, by frozen waves, found no imaginary mode at its own wavevectors.", "The remaining notes are on the crystal's structure and ground state.", "The crystal lies 10 meV per atom above another structure of this formula, one from the Materials Project in space group P2_13."]}, "run_times": {"this_property": ["Drawing of randomly displaced supercells: 1 s on 4 vCPUs (AMD EPYC).", "r²SCAN single point, 72 runs: from 7 s (18 atoms, 81 k-points) to 35 s (30 atoms, 120 k-points) on 16 vCPUs (AMD EPYC), summing to 16 min.", "r²SCAN single point, 4 runs (72 k-points): from 11 s (16 atoms) to 14 s (18 atoms) on 4 vCPUs (AMD EPYC), summing to 50 s.", "phono3py and FourPhonon, phonon Boltzmann transport with three-phonon scattering and randomly sampled four-phonon processes, after a fit of force constants to given forces (2 atoms, 9,261 three-phonon q-points): 3.4 min on 16 vCPUs (Intel Xeon).", "Together these used 5.2 vCPU-hours."]}}